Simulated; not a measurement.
{"formula": "YAuSi", "space_group": "P6_3/mmc", "property": "core-level binding energy in X-ray photoemission", "of": {"line": "Au 4f7/2"}, "method": {"name": "HSE06 without the valence electrons' spin–orbit coupling, with a core electron lifted to the Fermi level on one atom in a supercell of 54 atoms, and the valence electrons relaxed (ΔSCF)", "program": "dft", "known_error": "In our tests without moments, this calculation in HSE06 put 15 measured lines of elements past Ti too low by 0.4 to 2.8 eV, so only differences between one element's crystals should be set against measurements."}, "notes": ["The energies are the calculation's own, with no measured line to set their scale. In the supercell, the DFT code's search for a lower state of the electrons was off. Satellites, vibrations and surfaces are left out.", "The remaining notes are on the crystal's structure and ground state.", "A measured crystal that otherwise matches it is reported with a distortion to a lower symmetry, which the calculated one lacks."], "values": {"binding_energy_from_the_fermi_level_eV": 84.22, "counted_from": "the Fermi level"}, "structure": {"cell": {"a": 4.247, "c": 7.947}, "sites": [["Y", "2a", 0, 0, 0], ["Au", "2c", "1/3", "2/3", 0.25], ["Si", "2d", "1/3", "2/3", 0.75]], "relaxed_in": "r²SCAN", "starting_structure": "a measured one from the Crystallography Open Database"}, "ground_state": {"method": "r²SCAN", "program": "dft", "energy_above_hull_meV_per_atom": 0, "magnetic_order": "none"}, "notes_on_the_results": {"notes": ["The same calculation in plain r²SCAN gives 85.34 eV. Part of that difference is the core's own, and alike in all of the element's crystals.", "The remaining notes are on the crystal's structure and ground state.", "The crystal's relaxation began in space group P6_3mc with 6 atoms in the primitive cell, and ended within 0.03 Å of the higher symmetry of space group P6_3/mmc."]}, "run_times": {"this_property": ["HSE06 single point (6 atoms, 256 k-points): 28 s on 16 vCPUs (AMD EPYC).", "HSE06 ΔSCF core-level binding energy from a ground state and a spin-polarised core-hole run (54 atoms, 24 k-points): 2.6 h on 32 vCPUs (Intel Xeon).", "r²SCAN single point (6 atoms, 216 k-points): 16 s on 4 vCPUs (AMD EPYC).", "r²SCAN ΔSCF core-level binding energy from a ground state and a spin-polarised core-hole run (54 atoms, 24 k-points): 6.0 min on 16 vCPUs (AMD EPYC).", "Together these used 86 vCPU-hours."]}}